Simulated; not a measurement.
{"formula": "K3SmGa3B12S12I", "space_group": "P6_322", "property": "relaxed structure and ground state", "method": {"name": "vdW-DF2", "program": "VASP 6.6.1", "in_general": "The crystal is relaxed with density functional theory in VASP, a plane-wave PAW code, using vdW-DF2, a nonlocal van der Waals functional, with spin. DFT starts from a learned potential's guess (PET-MAD or PET-OMat) where that lies near the starting structure, and from the starting structure too where the guess goes far. A few collinear magnetic orders are tried wherever a moment survives, and the relaxation keeps the starting symmetry unless such an order lowers it. All this is at 0 K, for perfectly ordered crystals, without zero-point energy, spin–orbit coupling or a Hubbard U. VASP gives the energies, forces and stresses, and our own optimiser moves the atoms and the cell, with the stress corrected for the finite cutoff.", "caveats": ["Sm's empty 4f level may really lie below the conduction band, and narrow the gap.", "Holding 4f in the core can leave false steps in formation energy against La and Lu, which keep it in the valence. We haven't measured them in vdW-DF2. A frozen 4f shell overstates the lanthanides' contraction. In our r²SCAN tests against measured cells, insulators' volumes were typically 2% too large with Pr or Nd and 1 to 2% too small with Dy to Tm, against 0.5% too large with Y, La or Lu.", "Spin–orbit coupling, which is left out, may narrow this gap. In our tests on 207 iodides, pooled over methods from PBE and r²SCAN to hybrids and G₀W₀, it took 0.2 eV off the gap in the median, and up to 0.5.", "Our PAW files hold the 4f electrons of Sm in the core, as those of a trivalent ion, so its 4f moments and levels are left out unless a method treats that shell by name."]}, "notes": ["Sm is calculated as trivalent, with its 4f electrons held in the core, so their moment and levels are left out."], "values": {"volume_Å3_per_atom": 22.11, "density_g_per_cm3": 2.62, "formation_energy_eV_per_atom": -0.865, "band_gap_eV": 2.42, "least_direct_gap_eV": 2.42, "magnetic_order_without_4f_moments": "none"}, "structure": {"cell": {"a": 13.073, "c": 9.562}, "sites": [["K", "6g", 0.7821, 0, 0], ["Sm", "2c", "1/3", "2/3", 0.25], ["Ga", "6g", 0.457, 0, 0], ["B", "12i", 0.2052, 0.537, 0.7833], ["B", "12i", 0.2532, 0.5892, 0.6094], ["S", "12i", 0.0682, 0.3918, 0.8195], ["S", "12i", 0.1616, 0.507, 0.4502], ["I", "2b", 0, 0, 0.25]], "relaxed_in": "vdW-DF2", "starting_structure": "a measured one from the Crystallography Open Database", "before_relaxation": {"space_group": "P6_322", "cell": {"a": 12.921, "c": 9.318}, "sites": [["K", "6g", 0.7851, 0, 0], ["Sm", "2c", "1/3", "2/3", 0.25], ["Ga", "6g", 0.4618, 0, 0], ["B", "12i", 0.2034, 0.5358, 0.7832], ["B", "12i", 0.2504, 0.5879, 0.6062], ["S", "12i", 0.0645, 0.393, 0.8205], ["S", "12i", 0.1592, 0.5067, 0.4459], ["I", "2b", 0, 0, 0.25]]}}, "measured": ["Measured at an unlisted temperature: a = 12.921 Å and c = 9.318 Å (Guo et al., Chemical Communications, 2009; COD 7104623). The relaxed volume is 5.0% larger. In the measured cell, the relaxed fractional coordinates put every atom within 0.07 Å of its measured place."], "notes_on_the_results": {"notes": ["Relaxed K₃SmGa₃B₁₂S₁₂I: space group P6_322, 64 atoms in the primitive cell, 22.11 Å³ per atom, 2.62 g/cm³", "Neighbours: K has 4 S (2 at 3.31 and 2 at 3.64 Å) and 2 I at 3.72 Å [2 more S at 4.05 Å]. Sm has 6 S at 2.89 Å [SmS₆ octahedron, angles 81 to 103°]. Ga has 4 S (2 at 2.29 and 2 at 2.43 Å) [GaS₄ tetrahedron, angles 102 to 118°]. B1 and B2 have 5 B at 1.77 to 1.83 Å and 1 S at 1.88 to 1.90 Å. S1 has 1 B at 1.88 Å, 1 Ga at 2.29 Å (B–S–Ga 97°) and 1 K at 3.64 Å. S2 has 1 B at 1.90 Å, 1 Ga at 2.43 Å (B–S–Ga 96°), 1 Sm at 2.89 Å and 1 K at 3.31 Å. I has 6 K at 3.72 Å.", "Formation energy: −0.865 eV per atom, from bcc K (space group Im-3m), rhombohedral Sm (space group R-3m), α-Ga (space group Cmce), α-rhombohedral B (space group R-3m), orthorhombic S₈ (space group Fddd) and solid I₂ (space group Cmce).", "Holding 4f in the core can leave false steps in formation energy against La and Lu, which keep it in the valence. We haven't measured them in vdW-DF2. A frozen 4f shell overstates the lanthanides' contraction. In our r²SCAN tests against measured cells, insulators' volumes were typically 2% too large with Pr or Nd and 1 to 2% too small with Dy to Tm, against 0.5% too large with Y, La or Lu. Sm's empty 4f level may really lie below the conduction band, and narrow the gap.", "Magnetism: no moments survive from a start with parallel spins. Sm's 4f moment is left out, since its 4f electrons are held in the core.", "Band gap (vdW-DF2): 2.42 eV, direct, at Γ. Spin–orbit coupling, which is left out, may narrow this gap. In our tests on 207 iodides, pooled over methods from PBE and r²SCAN to hybrids and G₀W₀, it took 0.2 eV off the gap in the median, and up to 0.5."]}, "run_times": {"this_calculation": ["The learned potential PET-OMat, first guess at the structure, which DFT may not use (64 atoms): 14 s on 4 vCPUs (Intel Xeon).", "VASP, vdW-DF2 single point, 2 runs (64 atoms): 6.4 min (2×2×2 k-mesh, spin-polarised, light settings) and 12 min (36 k-points) on 32 vCPUs.", "The learned potential PET-OMat, finite-difference Hessian to precondition DFT's relaxation (64 atoms): 12 s on 4 vCPUs (Intel Xeon).", "VASP, vdW-DF2 relaxation (64 atoms, 2×2×2 k-mesh, 4 steps): 20 min on 32 vCPUs (Intel Xeon).", "VASP, vdW-DF2 single point with band energies (64 atoms, 12 k-points, bands at 55 k-points): 44 min on 32 vCPUs (AMD EPYC).", "Together these used 44 vCPU-hours."]}}